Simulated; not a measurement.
{"formula": "LiCaGa4", "space_group": "P-6m2", "property": "Bader charges", "method": {"name": "r²SCAN, with Bader's analysis of the density", "program": "our DFT code", "known_error": "In our tests on over 100 crystals, our DFT code's and VASP's mean charges of an element differed by 0.01 e in the median, and by about 0.3 e at most, in perchlorates, where our DFT code's match a calculation with all the electrons."}, "notes": ["A Bader charge is not an oxidation state: in a salt it's usually smaller, and in an alloy it also counts how the atoms share the space.", "Our own script averages the atoms' charges, and gives any maximum of the density on a bond between two like atoms of a non-metal or metalloid to those atoms.", "Electrons between the atoms, as in an electride, count as an atom's unless the density has a maximum there."], "structure": {"cell": {"a": 4.328, "c": 7.034}, "sites": [["Li", "1a", 0, 0, 0], ["Ca", "1b", 0, 0, 0.5], ["Ga", "2h", "1/3", "2/3", 0.1901], ["Ga", "2i", "2/3", "1/3", 0.2601]], "relaxed_in": "r²SCAN", "starting_structure": "a calculated one from the Alexandria database"}, "values": {"mean_charges_e": {"Li": 0.87, "Ca": 1.33, "Ga": -0.55}, "mean_basin_volumes_Å3": {"Li": 3.8, "Ca": 14.0, "Ga": 24.1}}, "ground_state": {"method": "r²SCAN", "program": "our DFT code", "energy_above_hull_meV_per_atom": 2, "magnetic_order": "none"}, "run_times": {"this_property": ["Our DFT code, r²SCAN single point with Bader charges (6 atoms, 1,008 k-points): 19 s on 4 vCPUs (Intel Xeon)."]}}